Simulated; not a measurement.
{"material": "amorphous SiO₂/largely crystalline HfO₂ with an oxide layer of 75% La and 25% B", "family": "dipole layers between amorphous silica and largely crystalline hafnia", "design": {"dopant": "B", "codopant": "La", "share": 75}, "added_cations_1e14_per_cm2": {"B": 1.81, "La": 5.44}, "method": "Learned potentials made this structure. NEP89 quenched the two films, and PET-MAD relaxed them, and then, with every mass set to 25 u, melted the middle of the stack at 5000 K, held it at 3200 K for 4.5 ps, cooled it to 1400 K in 9 ps and then to 100 K, and relaxed it. r²SCAN at 500 eV (PAW, Γ point, dipole correction) then relaxed it for up to 12 steps, towards 0.12 eV/Å. Atoms tagged 0 stayed where the potentials put them, and those tagged 2 moved as one body. The undoped stacks' and crystalline oxides' values were calculated beforehand in the DFT code, with the same PAW files. A threshold shift is the vacuum step of a blank, which is the same stack with a layer of HfO₂, less this stack's.", "check_against_measurements": "This method missed its check: for six elements, differences between mean shifts were 0.32 V off, where 0.25 was allowed and predicting no change gives 0.44. That supports a large change's direction, and not its size. The other quantities are unchecked.", "limits": "There is no silicon channel, gate metal or fixed charge, and the layer was put at the interface by hand. The potentials have no explicit long-range electrostatics. PET-MAD's energies favour large dipoles more than r²SCAN's do, so it probably exaggerates differences between layers. The slab's free faces can set its gap. The melt's height is fixed by an assumed volume for each oxide, which the added thickness mostly repeats.", "note": "This is one small glass. Its step scatters from glass to glass by 0.6 to 1.2 V, depending on the layer, so only the mean of many is a prediction. A state's shares are as the DFT code divides it among the atoms, and another division would give other shares.", "zero_of_the_shifts": "The blank only adds HfO₂ to HfO₂, which should shift nothing, yet its vacuum step lies 0.26 ± 0.05 V from that of the stack with no layer, for an unknown cause. So the zero of these shifts is unsure by about that much, and those from the blank were mostly more negative than the measured ones.", "threshold_shift_of_all_cells_V": {"mean": -0.609, "standard_error": 0.068, "cells": 127, "mean_from_the_stack_with_no_layer": -0.345}, "r2SCAN": {"vacuum_step_hafnia_less_silica_eV": -0.839, "slab_gap_eV": 4.428, "highest_filled_state_shares": {"O": 0.94, "Si": 0.0, "Hf": 0.04, "La": 0.01, "B": 0.0}, "lowest_empty_state_shares": {"O": 0.39, "Si": 0.0, "Hf": 0.6, "La": 0.02, "B": 0.0}, "threshold_shift_V": 0.071, "largest_force_left_eV_per_angstrom": 0.094, "dopants": {"B": {"effective_coordination_number": 2.96, "oxygen_bond_angstrom": 1.378, "share_of_its_oxygens_on_Si": 0.67, "share_of_its_oxygens_on_Hf": 0.17}, "La": {"effective_coordination_number": 6.15, "oxygen_bond_angstrom": 2.48, "share_of_its_oxygens_on_Si": 0.48, "share_of_its_oxygens_on_Hf": 0.56}}, "Si_O_Si_bridges": 41, "oxygens_on_one_Si": 14, "O_O_bonds": 0}, "structure_from_the_learned_potentials": {"cell_angstrom": [10.5, 10.5, 29.0], "elements": "O Si Si O O Si Si O O Si O O O O O O Si Si O O O O O Si O O O O O Si O O Si Si Si O O O O O Si O Si O O Si O Si O O O O O O Si Si Si O Si O Si O O O O O Si Si Si O O O O O Hf O O O O O Hf O Hf O Hf O O O O Hf O O O O O Hf O Hf Hf O Hf O O Hf Hf O O O O Hf O O Hf O O Hf Hf O Hf Hf O Hf Hf O O O Hf O O O O Hf O Hf O O Hf Hf O O O O O O O La O La O La O O O O O La La O B O La O B O", "tags": "10001001011011011111001100001111101001110010110010011001110010110010011122221221212122121122222112222121121211221221121211111121211221122211111111111111111111111111", "positions_angstrom": [[2.328, 7.955, 14.523], [0.858, 0.258, 6.486], [0.683, 7.931, 6.138], [0.767, 7.976, 7.769], [8.875, 2.507, 10.55], [5.648, 7.048, 6.393], [1.409, 3.101, 6.551], [8.95, 4.633, 13.759], [6.904, 7.275, 5.341], [10.369, 2.831, 11.146], [0.002, 2.555, 12.75], [8.52, 2.298, 8.014], [3.788, 2.12, 9.674], [4.539, 0.817, 11.773], [2.857, 6.079, 7.858], [1.583, 5.942, 12.544], [0.633, 5.811, 11.261], [5.026, 1.968, 10.709], [9.718, 6.544, 11.501], [1.38, 9.31, 10.437], [10.346, 3.455, 6.293], [1.143, 9.414, 5.604], [1.07, 0.266, 12.6], [0.306, 9.618, 11.765], [4.306, 6.373, 5.737], [8.108, 4.556, 6.792], [7.948, 8.412, 7.425], [8.141, 2.042, 5.541], [7.82, 7.93, 10.794], [7.69, 2.601, 9.404], [1.215, 2.16, 10.483], [0.54, 8.358, 12.692], [7.532, 5.298, 13.279], [8.178, 8.204, 5.805], [8.46, 9.257, 10.124], [1.36, 10.481, 8.009], [1.685, 6.778, 5.61], [0.1, 4.368, 10.818], [7.023, 9.683, 9.407], [8.62, 9.814, 17.957], [8.206, 0.493, 6.094], [6.148, 6.028, 7.541], [3.967, 1.172, 13.285], [6.993, 0.261, 7.189], [2.804, 4.418, 9.946], [1.111, 1.61, 13.492], [1.627, 2.932, 8.138], [8.802, 3.104, 6.617], [9.734, 9.25, 9.13], [5.395, 8.51, 7.122], [6.852, 3.969, 9.043], [6.446, 1.694, 9.969], [3.814, 6.89, 10.339], [9.749, 0.4, 6.608], [2.838, 5.842, 6.264], [2.359, 2.907, 9.569], [8.31, 6.418, 10.723], [7.42, 5.446, 11.668], [6.639, 9.308, 7.858], [1.596, 1.596, 5.918], [3.229, 6.913, 15.423], [2.412, 4.269, 5.978], [7.346, 6.639, 14.126], [5.307, 3.273, 11.697], [9.667, 7.594, 5.615], [8.064, 9.692, 5.1], [2.812, 5.99, 9.483], [0.899, 9.18, 8.86], [7.376, 5.182, 8.11], [8.356, 5.97, 9.157], [5.969, 10.243, 18.269], [1.318, 6.513, 9.967], [4.578, 6.572, 22.089], [4.248, 8.321, 23.9], [3.1, 10.072, 23.474], [7.057, 4.822, 23.854], [0.754, 4.798, 20.336], [9.501, 8.324, 23.897], [7.1, 10.075, 21.894], [2.99, 1.537, 19.77], [0.436, 1.322, 22.368], [7.649, 5.092, 16.325], [5.693, 4.821, 22.376], [0.494, 6.275, 18.113], [3.103, 3.071, 23.472], [1.805, 4.827, 23.85], [0.946, 8.306, 19.96], [7.106, 6.566, 21.892], [2.83, 4.218, 18.691], [7.456, 10.068, 19.706], [4.576, 3.072, 22.081], [4.574, 10.074, 22.09], [9.827, 6.575, 22.084], [1.803, 1.322, 23.84], [9.5, 4.827, 23.9], [1.83, 10.258, 19.742], [0.826, 10.213, 18.023], [8.356, 6.572, 23.477], [5.691, 1.324, 22.379], [9.498, 1.318, 23.896], [8.354, 3.073, 23.482], [3.466, 9.777, 18.614], [1.85, 3.076, 21.888], [1.745, 6.416, 19.641], [4.705, 5.002, 18.617], [7.106, 3.072, 21.896], [3.666, 1.627, 16.846], [9.826, 3.076, 22.092], [0.553, 1.282, 20.269], [1.529, 3.02, 19.755], [9.82, 10.072, 22.079], [7.059, 8.322, 23.846], [9.229, 4.935, 17.684], [1.85, 10.069, 21.887], [1.855, 6.571, 21.888], [7.251, 3.009, 19.727], [7.448, 6.698, 19.76], [4.245, 1.326, 23.9], [4.973, 8.35, 18.204], [3.102, 6.571, 23.475], [2.21, 5.666, 15.579], [4.573, 1.175, 18.608], [9.976, 8.324, 18.121], [5.891, 1.344, 20.294], [8.614, 8.337, 20.022], [3.648, 6.724, 19.196], [0.441, 4.826, 22.373], [6.026, 8.325, 16.503], [1.807, 8.324, 23.844], [10.199, 4.427, 15.749], [6.05, 6.51, 18.22], [8.354, 10.071, 23.476], [7.056, 1.326, 23.855], [6.215, 6.528, 15.853], [5.98, 8.328, 20.118], [4.247, 4.818, 23.895], [0.44, 8.325, 22.369], [5.688, 8.323, 22.376], [4.896, 4.889, 16.575], [8.389, 1.346, 19.677], [8.157, 3.096, 17.823], [5.884, 4.818, 20.262], [8.619, 2.668, 15.178], [9.261, 10.028, 11.382], [6.346, 4.195, 13.671], [2.973, 7.908, 12.244], [5.148, 2.233, 13.865], [2.32, 9.891, 16.053], [8.41, 4.848, 19.617], [9.559, 1.298, 17.331], [5.598, 3.013, 18.392], [4.579, 6.659, 14.575], [0.945, 1.433, 15.098], [3.678, 10.349, 14.087], [2.652, 2.182, 13.291], [2.15, 3.516, 16.324], [6.434, 3.104, 16.099], [0.47, 3.109, 18.025], [5.593, 3.249, 13.02], [3.454, 7.795, 16.781], [0.171, 6.814, 14.527], [8.57, 6.856, 17.938], [9.23, 3.841, 14.914], [0.097, 8.39, 16.209]]}, "structure_after_r2SCAN": {"cell_angstrom": [10.5, 10.5, 29.0], "elements": "O Si Si O O Si Si O O Si O O O O O O Si Si O O O O O Si O O O O O Si O O Si Si Si O O O O O Si O Si O O Si O Si O O O O O O Si Si Si O Si O Si O O O O O Si Si Si O O O O O Hf O O O O O Hf O Hf O Hf O O O O Hf O O O O O Hf O Hf Hf O Hf O O Hf Hf O O O O Hf O O Hf O O Hf Hf O Hf Hf O Hf Hf O O O Hf O O O O Hf O Hf O O Hf Hf O O O O O O O La O La O La O O O O O La La O B O La O B O", "tags": "10001001011011011111001100001111101001110010110010011001110010110010011122221221212122121122222112222121121211221221121211111121211221122211111111111111111111111111", "positions_angstrom": [[2.221, 7.826, 14.418], [0.858, 0.258, 6.486], [0.683, 7.931, 6.138], [0.767, 7.976, 7.769], [8.871, 2.462, 10.538], [5.648, 7.048, 6.393], [1.409, 3.101, 6.551], [8.835, 4.47, 13.552], [6.904, 7.275, 5.341], [10.389, 2.788, 11.074], [0.047, 2.542, 12.682], [8.52, 2.298, 8.014], [3.794, 2.064, 9.528], [4.503, 0.707, 11.598], [2.857, 6.079, 7.858], [1.568, 5.78, 12.488], [0.634, 5.721, 11.198], [5.006, 1.888, 10.582], [9.688, 6.386, 11.502], [1.403, 9.302, 10.407], [10.346, 3.455, 6.293], [1.143, 9.414, 5.604], [1.008, 0.168, 12.6], [0.304, 9.53, 11.718], [4.306, 6.373, 5.737], [8.108, 4.556, 6.792], [7.948, 8.412, 7.425], [8.141, 2.042, 5.541], [7.849, 7.881, 10.787], [7.69, 2.595, 9.394], [1.25, 2.09, 10.459], [0.541, 8.222, 12.555], [7.429, 5.176, 13.136], [8.178, 8.204, 5.805], [8.46, 9.222, 10.122], [1.36, 10.481, 8.009], [1.685, 6.778, 5.61], [0.122, 4.3, 10.642], [7.012, 9.638, 9.414], [8.548, 9.657, 17.736], [8.206, 0.493, 6.094], [6.148, 6.028, 7.541], [3.956, 1.006, 13.126], [6.993, 0.261, 7.189], [2.834, 4.37, 9.934], [1.101, 1.539, 13.412], [1.627, 2.932, 8.138], [8.802, 3.104, 6.617], [9.729, 9.242, 9.12], [5.395, 8.51, 7.122], [6.852, 3.969, 9.043], [6.449, 1.651, 9.884], [3.86, 6.827, 10.305], [9.749, 0.4, 6.608], [2.838, 5.842, 6.264], [2.375, 2.868, 9.545], [8.299, 6.36, 10.686], [7.331, 5.378, 11.531], [6.639, 9.308, 7.858], [1.596, 1.596, 5.918], [3.116, 6.742, 15.265], [2.412, 4.269, 5.978], [7.261, 6.526, 13.967], [5.225, 3.188, 11.574], [9.667, 7.594, 5.615], [8.064, 9.692, 5.1], [2.83, 5.943, 9.476], [0.899, 9.18, 8.86], [7.376, 5.182, 8.11], [8.385, 5.971, 9.11], [5.894, 10.069, 18.047], [1.342, 6.485, 9.955], [4.511, 6.392, 21.846], [4.181, 8.142, 23.657], [3.032, 9.892, 23.231], [6.99, 4.642, 23.611], [0.664, 4.624, 20.093], [9.434, 8.145, 23.654], [7.032, 9.895, 21.652], [2.907, 1.368, 19.51], [0.369, 1.142, 22.125], [7.539, 4.907, 16.111], [5.625, 4.641, 22.133], [0.408, 6.112, 17.875], [3.035, 2.892, 23.229], [1.738, 4.647, 23.607], [0.878, 8.13, 19.712], [7.038, 6.386, 21.65], [2.754, 4.058, 18.49], [7.387, 9.906, 19.475], [4.508, 2.892, 21.838], [4.507, 9.895, 21.847], [9.76, 6.396, 21.841], [1.736, 1.142, 23.597], [9.433, 4.647, 23.658], [1.755, 10.091, 19.508], [0.756, 10.052, 17.791], [8.288, 6.392, 23.234], [5.623, 1.144, 22.136], [9.431, 1.138, 23.653], [8.287, 2.893, 23.239], [3.382, 9.622, 18.353], [1.783, 2.896, 21.645], [1.669, 6.233, 19.4], [4.628, 4.832, 18.399], [7.039, 2.893, 21.653], [3.684, 1.482, 16.59], [9.759, 2.896, 21.849], [0.48, 1.103, 20.027], [1.441, 2.848, 19.524], [9.753, 9.892, 21.836], [6.992, 8.142, 23.603], [9.147, 4.762, 17.45], [1.783, 9.889, 21.644], [1.787, 6.392, 21.645], [7.189, 2.836, 19.496], [7.372, 6.524, 19.521], [4.178, 1.147, 23.657], [4.897, 8.188, 17.992], [3.035, 6.391, 23.232], [2.092, 5.51, 15.399], [4.508, 1.006, 18.381], [9.888, 8.154, 17.904], [5.817, 1.167, 20.054], [8.539, 8.159, 19.789], [3.584, 6.545, 19.01], [0.374, 4.646, 22.13], [5.925, 8.164, 16.279], [1.74, 8.144, 23.601], [10.09, 4.259, 15.529], [5.964, 6.333, 17.971], [8.286, 9.892, 23.233], [6.989, 1.146, 23.612], [6.098, 6.354, 15.668], [5.911, 8.147, 19.883], [4.18, 4.638, 23.652], [0.373, 8.146, 22.126], [5.621, 8.143, 22.133], [4.76, 4.705, 16.347], [8.317, 1.176, 19.47], [8.092, 2.91, 17.594], [5.819, 4.652, 20.026], [8.533, 2.491, 14.943], [9.253, 9.971, 11.382], [6.224, 4.104, 13.546], [3.064, 7.804, 12.238], [5.148, 2.056, 13.699], [2.256, 9.732, 15.889], [8.331, 4.676, 19.376], [9.501, 1.131, 17.063], [5.531, 2.854, 18.177], [4.444, 6.535, 14.361], [0.913, 1.355, 15.011], [3.67, 10.142, 13.86], [2.662, 2.041, 13.208], [2.142, 3.364, 16.138], [6.335, 2.9, 15.899], [0.41, 2.935, 17.788], [5.52, 3.127, 12.888], [3.37, 7.589, 16.626], [0.066, 6.652, 14.357], [8.482, 6.688, 17.696], [9.132, 3.672, 14.696], [-0.013, 8.262, 15.993]]}, "run_times": ["melt and quench of 2 cells with the learned potential PET-MAD, 64 runs (164 atoms): 2,073 to 5,187 s each on 4 vCPUs (AMD EPYC, Intel Xeon).", "r²SCAN relaxation, 127 runs (164 atoms): 141 to 1,256 s each on 16 vCPUs (AMD EPYC, Intel Xeon).", "HSE06 single point, 4 runs (164 atoms): 614 to 1,033 s each on 16 vCPUs (Intel Xeon)."]}